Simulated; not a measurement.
{"formula": "Y4GeS3", "space_group": "I4/mmm", "property": "surface energy and work function", "of": {"face": "(1 0 1)", "termination": "half a plane of YS, with YS at 1.26 Å and YGe at 2.52 Å beneath it as cut"}, "method": {"name": "r²SCAN on a slab", "program": "dft", "known_error": "In our r²SCAN tests, work functions were 0.2 eV too low on average and up to 0.7 (37 faces of 16 crystals), and five elements' mean surface energies within 21% of measurement; compounds' are untested."}, "notes": ["The surface stress is rough: in our test on one face of a metal, it went from 0.8 to 1.9 N/m with the mesh and the thickness.", "The cut leaves half of one plane on each side, and a face that ends in a whole plane can have very different values.", "The cut breaks 14.1 Y–S (2.81 to 2.83 Å) and 2.8 Y–Ge (2.81 Å) bonds per nm², for the two new faces together.", "The slab is bare and stoichiometric. A learned potential (PET-OMat) chose its cut and starting positions, from which r²SCAN relaxed it. A reconstruction may have been missed, and no other thickness was tried."], "caution": "The crystal's structure or ground state is in some doubt; see the notes after the results.", "structure": {"cell": {"a": 5.625, "c": 11.271}, "sites": [["Y", "4c", 0, 0.5, 0], ["Y", "4e", 0, 0, 0.2488], ["Ge", "2a", 0, 0, 0], ["S", "2b", 0, 0, 0.5], ["S", "4d", 0, 0.5, 0.25]], "relaxed_in": "r²SCAN", "starting_structure": "a calculated one from the Alexandria database", "slab": {"atoms": 48, "thickness_A": 15.1, "surface_cell": {"a": 5.63, "b": 12.6, "gamma": 90.0}}}, "values": {"surface_energy_J_per_m2": 1.06, "work_function_eV": 2.35, "tensile_surface_stress_averaged_over_directions_N_per_m": 0.9, "outer_atoms_move_out_from_slab_middle_A": {"Y": -0.19, "S": 0.09}}, "ground_state": {"method": "r²SCAN", "program": "dft", "energy_above_hull_meV_per_atom": 0, "magnetic_order": "none"}, "notes_on_the_results": {"notes": ["Another cut of this face gives 1.05 J/m², as the mean of its two sides.", "The remaining notes are on the crystal's structure and ground state.", "Learned potentials relaxed some other structures of this formula and put them higher, and DFT didn't calculate them, so one may still be lower."]}, "run_times": {"this_property": ["The learned potential PET-OMat, first guess at the structure, which DFT may not use (8 atoms): 11 s on 4 vCPUs (AMD EPYC).", "The learned potential PET-OMat, screening and relaxations of candidate slabs, 3 runs (at most 112 atoms): from 29 s (1 face) to 3.0 min (12 faces) on 16 vCPUs, summing to 4.0 min.", "r²SCAN relaxation in a fixed cell, 4 runs (cell with vacuum): from 15 s (24 atoms, 49 k-points, 6 steps) to 83 s (24 atoms, 49 k-points, 5 steps) on 16 vCPUs, summing to 3.6 min.", "r²SCAN single point, 6 runs: from 15 s (24 atoms, 100 k-points, cell with vacuum) to 71 s (32 atoms, 50 k-points, cell with vacuum) on 16 vCPUs, summing to 3.6 min.", "r²SCAN single point, 2 runs (8 atoms): 33 s (1,200 k-points) and 35 s (1,300 k-points) on 4 vCPUs (AMD EPYC).", "Together these used 3.1 vCPU-hours.", "These runs were for 4 cuts of its faces together."]}}